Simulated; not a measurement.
{"formula": "MgZrRuSn", "space_group": "F-43m", "property": "refractive index and optical absorption", "method": {"name": "r²SCAN by independent particles, moved to HSE06's gap, without excitons, local fields, phonons or spin–orbit coupling", "program": "dft", "known_error": "In our tests on 54 crystals with direct gaps over 1.2 eV, it missed the refractive index measured below the gap by 3% on average, while Abbe numbers were about a quarter too high, and absorption near the edge was often only half the measured."}, "notes": ["The onsets share the error of HSE06's gap. In our tests on 13 compounds of Ru, Rh or Os without moments, to which it gave under 2.3 eV, HSE06's gap was always wider than the measured one, by 0.35 eV on average.", "The remaining notes are on the crystal's structure and ground state.", "In an intermetallic compound, boride, carbide or silicide of a transition metal, the gap in r²SCAN can be too wide as well as too narrow."], "caution": "Some of these results are doubtful; see the notes after them.", "values": {"refractive_index_at_long_wavelengths": 4.34, "electronic_permittivity": 18.9, "refractive_index_at_589_nm": 6.23, "abbe_number": null, "onset_of_direct_absorption_at_1_per_μm_eV": 1.51, "onset_above_band_gap_eV": 0.2, "onset_of_direct_absorption_at_10_per_μm_eV": 2.1, "direct_absorption_at_589_nm_per_μm": 10, "efficiency_of_an_ideal_solar_cell_0.5_μm_thick_by_direct_absorption_percent": 27.9}, "structure": {"cell": {"a": 6.58}, "sites": [["Mg", "4a", 0, 0, 0], ["Zr", "4c", 0.25, 0.25, 0.25], ["Ru", "4b", 0.5, 0.5, 0.5], ["Sn", "4d", 0.75, 0.75, 0.75]], "relaxed_in": "r²SCAN", "starting_structure": "a calculated one from the Open Quantum Materials Database"}, "ground_state": {"method": "r²SCAN", "program": "dft", "energy_above_hull_meV_per_atom": 111, "magnetic_order": "none"}, "notes_on_the_results": {"notes": ["Every transition is moved up by 0.25 eV, which makes the least direct gap 1.31 eV, as in HSE06. That is also its band gap.", "The transition across r²SCAN's least direct gap, at L, is weak: its Kane energy 2|p|²/m is 0.24 eV, as a mean over polarisations. That is summed over the 2 transitions within about 0.03 eV of the lowest. The first transition at that point whose mean Kane energy is 1 eV or more lies 1.13 eV higher.", "Up to 8 eV, the mean ε₂, smoothed by 0.1 eV, has a peak of 40 at 2.8 eV.", "Light of 589 nm lies above the direct gap, so the index there is the real part of a complex one, which we haven't tested and which can change fast with the wavelength. The index rises by 0.9789 from 656 to 486 nm, for an Abbe number of 5.4, which doesn't count, since the crystal absorbs at or near those wavelengths.", "Sunlight (AM1.5G) offers 35.6 mA/cm² above the band gap of 1.31 eV, of which a film 500 nm thick on a mirror, with no reflection at its front, absorbs 30.1. With only the radiative loss of a perfect absorber with that gap, a film's efficiency would be 27.9%."]}, "run_times": {"this_property": ["HSE06 single point with band energies (4 atoms, 6×6×6 k-mesh, bands at 3 k-points): 9 s on 16 vCPUs (AMD EPYC).", "r²SCAN single point with independent-particle optics (4 atoms, 6×6×6 k-mesh, 51 bands, k·p interpolation between the k-points): 16 s on 4 vCPUs (AMD EPYC).", "r²SCAN single point with independent-particle optics (4 atoms, 6×6×6 k-mesh, 1 k-point for the optics, 17 empty bands): 6 s on 4 vCPUs (AMD EPYC).", "Together these used 3.9 vCPU-minutes."]}}